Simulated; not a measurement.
{"formula": "BaYPuO6", "space_group": "P-31c", "property": "Bader charges", "method": {"name": "r²SCAN+U (U = 1 eV on Pu), with Bader's analysis of the density", "program": "our DFT code", "known_error": "In our tests on over 100 crystals, our DFT code's and VASP's mean charges of an element differed by 0.01 e in the median, and by about 0.3 e at most, in perchlorates, where our DFT code's match a calculation with all the electrons."}, "notes": ["A Bader charge is not an oxidation state: in a salt it's usually smaller, and in an alloy it also counts how the atoms share the space.", "Our own script averages the atoms' charges, and gives any maximum of the density on a bond between two like atoms of a non-metal or metalloid to those atoms.", "The values leave out spin–orbit coupling.", "The remaining notes are on the crystal's structure and ground state.", "With spin–orbit coupling a gap in r²SCAN+U is usually too narrow, so it needn't be nearer the real one than the gap without.", "r²SCAN+U can choose the wrong magnetic order, or give one to a crystal that really has none."], "caution": "The crystal's structure or ground state is in some doubt; see the notes after the results.", "structure": {"cell": {"a": 5.799, "c": 10.887}, "sites": [["Ba", "2b", 0, 0, 0], ["Y", "2c", "1/3", "2/3", 0.25], ["Pu", "2d", "2/3", "1/3", 0.25], ["O", "12i", 0.033, 0.3907, 0.6492]], "relaxed_in": "r²SCAN+U (U = 1 eV on Pu)", "starting_structure": "a calculated one from the Alexandria database"}, "values": {"mean_charges_e": {"Ba": 1.69, "Y": 2.23, "Pu": 2.74, "O": -1.11}, "mean_basin_volumes_Å3": {"Ba": 26.4, "Y": 13.1, "Pu": 13.2, "O": 17.6}}, "ground_state": {"method": "r²SCAN+U", "program": "our DFT code", "energy_above_hull_meV_per_atom": 89, "magnetic_order": "ferromagnetic", "kind_of_order_is_decided_in_this_method": false}, "notes_on_the_results": {"notes": ["The remaining notes are on the crystal's structure and ground state.", "The ground state's moments on plutonium are the spins alone, without the orbital moments that spin–orbit coupling brings. The real moments on plutonium, and their order, may be quite different, or they may vanish.", "The magnetic order is undecided, since the lowest states are too close to rank with confidence.", "The gap depends on the order: in r²SCAN+U and on the same k-points, another state, with opposed spins and no net moment, has a gap that is 0.06 eV wider."]}, "run_times": {"this_property": ["Our DFT code, r²SCAN+U single point with Bader charges (18 atoms, 150 k-points, spin-polarised): 47 s on 16 vCPUs (Intel Xeon)."]}}